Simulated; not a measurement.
{"molecule": "HfH(NMe2)3", "what": "How tris(dimethylamido)hydridohafnium ionises, takes up an electron and breaks into ions, in the gas", "formula": "C6H19HfN3", "ligands": {"NMe2": "dimethylamido"}, "about": "Each species is calculated as one molecule in vacuum, in its lowest form found. Molecules are chosen to fill series, and some have never been made.", "series": ["The ions of Hf(NMe2)3X, in the gas", "The ions of HfHX3, in the gas", "The ions of HfH₄₋ₙ(NMe2)ₙ, in the gas", "The ions of HfH(NMe2)ₙ, in the gas", "Ions by the loss of X from Hf(NMe2)3X, in the gas", "Ions by the loss of H from HfHX3, in the gas", "Ions by the loss of H from HfH(NMe2)ₙ, in the gas", "Ions by the loss of NMe2 from Hf(NMe2)3X, in the gas", "Ions by the loss of X from HfHX3, in the gas", "Ions by the loss of NMe2 from HfH(NMe2)ₙ, in the gas"], "method": {"program": "PySCF 2.15.1, with density fitting. Our own code converges most of its orbitals, by direct minimisation, moves the atoms, and does some of its sums in a faster order.", "structures": "Relaxed in ωB97X-D3(BJ) and def2-TZVP (def2-SVP on C and H past 12 atoms), with core potentials beyond Kr, and with diffuse s and p functions for an anion. Differences of its forces gave the harmonic vibrations. Hirshfeld's charges and spins rest on spherical, spin-restricted Hartree–Fock atoms in their ground configurations, with fractional fillings.", "search": "A neutral's shapes, conformers and spins were searched with the learned potential OrbMol-v2, and then with DFT. Each ion was relaxed in its likely spins, first in def2-SVP, from the neutral's structure, from forms that the potential proposed and, with up to 8 atoms, from stretched and bent ones. NMe2⁺ also started with a hydrogen moved on to the radical's N, O or S. An ion is given in the lowest form that any start reached, even if its bonds changed. Other isomers weren't searched for, and may lie lower.", "energies": "Differences of single points on those structures, with all electrons and scalar relativity (X2C), in x2c-TZVPPall with diffuse s, p and d functions (on H, x2c-TZVPall with a diffuse s). Each electronic state is the lowest found in ωB97X-D3(BJ), and the other methods start from it. Open shells are unrestricted, and so is a singlet where that was found to lower it. The main method is ωB97M-V, whose VV10 term is added after convergence, and B2GP-PLYP is a double hybrid. Each species has the spin that is lowest in ωB97M-V, unless all three other functionals put another lower. PBE0, and r²SCAN more so, tend to spread a hole or an extra electron too widely, which makes such ions too stable. An anion counts only if it holds its electron, in ωB97M-V and at its own structure, since the energy of one that doesn't depends on the basis.", "shared_terms": "Every method's value includes the same spin–orbit shift, from two-component X2C with Boettger's screening, in a split-valence basis, with 30% exact and 70% non-collinear Slater exchange, whose spin part is scaled where a transition metal's spin would otherwise change. In tests that scaling itself lowered a state by up to 0.14 eV (2% of an ionisation energy), and which states had it isn't recorded. The shift can also miss much of a degenerate level's lowering, which matters most in small radicals of heavy metals. Adiabatic values and thresholds are for 0 K, with the same unscaled zero-point energies. Vertical ones have none. An affinity is positive where the anion lies below the neutral.", "neutrals_whose_search_was_refined_in_PBE0-D3(BJ)_in_dft": ["HfH(NMe2)3", "Hf(NMe2)3", "HfH(NMe2)2", "NMe2"]}, "checks_against_measurements": ["On 24 measured vertical ionisation energies of transition metals' compounds (d⁰ and d¹⁰ halides and oxides, metallocenes and two carbonyls), ωB97M-V is off by a mean of 0.22 eV (2.3%), which passes the limit of 5% that was set beforehand, as do its trends. It had no case like this one, so this counts as unchecked.", "On 23 measured adiabatic ionisation energies of transition metals' compounds (small oxides, carbonyls, Cp compounds and three monofluorides), ωB97M-V is off by a mean of 0.22 eV (2.9%), which passes the limit of 5% that was set beforehand, as do its trends. It had no case like this one, so this counts as unchecked.", "On 36 measured adiabatic electron affinities of transition metals' compounds (mostly oxides and carbonyls, with only two halides), ωB97M-V is off by a mean of 0.20 eV (9.8%), which passes the limit of 12% that was set beforehand, as do its trends. It had no case like this one, so this counts as unchecked.", "On 14 measured vertical detachment energies (two thirds of them of metal halides' closed-shell anions), ωB97M-V is off by a mean of 0.13 eV (2.7%), but that is too few to judge. It gave no value for 1 more. Its mean signed error is -2.0%, and its largest is 0.22 eV. Its differences between related molecules are 17% off, and 5 of the 5 that are clearly not zero have the right sign. The other methods' mean errors are PBE0-D3(BJ) 11.1% on 14, r²SCAN-D4 15.0% on 14, B2GP-PLYP-D3(BJ) 5.4% on 14, CCSD(T) 1.2% on 14.", "On 16 measured thresholds of dissociative ionisation (of halomethanes, three hydrides and three carbonyls), ωB97M-V is off by a mean of 0.25 eV (2.1%), which passes the limit of 3% that was set beforehand, as do its trends. It had no case like this one, so this counts as unchecked.", "Vertical affinities and the other thresholds have no check of their own."], "check_of_the_search": "120 of these molecules, of up to 25 atoms, were drawn at random and calculated again from other starts, with twice the search. Of 63 main-group ones, 59 kept their ionisation energies and adiabatic affinity within 0.05 eV (about 0.5% of an ionisation energy), and in 1 a value changed by over 0.2 eV or only one search found the ion. Of 57 with a transition metal, 54 kept their ionisation energies and adiabatic affinity within 0.05 eV (about 0.5% of an ionisation energy), and in none a value changed by over 0.2 eV or only one search found the ion.", "check_in_a_second_code": "Psi4 1.11 repeated ωB97M-V's single points for 56 small molecules drawn at random, from its own first guess and with no search for the electronic state. Of 99 adiabatic ionisation energies and affinities, 88 agree within 0.02 eV (about 0.2% of an ionisation energy, or 1% of an affinity), and 9 differ by over 0.1 eV. In 8 of those Psi4's total energies are the higher, as they would be if it stopped in a higher state. The median difference is 0.3 meV. ", "doubts": ["Some of these results are doubtful; see the notes after them."], "ionisation": {"vertical_ionisation_energy": {"eV": {"ωB97M-V": 8.1, "PBE0-D3(BJ)": 7.62, "r²SCAN-D4": 7.29, "B2GP-PLYP-D3(BJ)": 8.07}, "agreement": "They agree on its sign, and span 0.81 eV (10% of ωB97M-V's).", "of_which_eV": {"spin–orbit": 0.0}}, "adiabatic_ionisation_energy": {"eV": {"ωB97M-V": 7.41, "PBE0-D3(BJ)": 7.12, "r²SCAN-D4": 6.99, "B2GP-PLYP-D3(BJ)": 7.34}, "agreement": "They agree on its sign, and span 0.42 eV (6% of ωB97M-V's).", "of_which_eV": {"zero-point": -0.02, "spin–orbit": 0.0}}, "the_ion's_relaxation_from_the_neutral's_structure_in_ωB97M-V_eV": -0.67, "the_orbital_that_is_emptied_in_ωB97M-V": {"percent_on": {"N 2p": 68, "H 1s": 19, "Hf 5d": 8}, "rms_radius_Å": 1.6, "without_that_electron_it_is_a": "doublet"}}, "attachment": {"adiabatic_electron_affinity": {"eV": {"ωB97M-V": -0.69, "PBE0-D3(BJ)": -0.59, "r²SCAN-D4": -0.52, "B2GP-PLYP-D3(BJ)": -0.7}, "agreement": "They agree on its sign, and span 0.18 eV (26% of ωB97M-V's).", "of_which_eV": {"zero-point": 0.11, "spin–orbit": -0.01}}, "anion's_vertical_detachment_energy": {"eV": {"ωB97M-V": 0.12, "PBE0-D3(BJ)": 0.22, "r²SCAN-D4": 0.29, "B2GP-PLYP-D3(BJ)": 0.1}, "agreement": "They agree on its sign, and span 0.19 eV (158% of ωB97M-V's).", "of_which_eV": {"spin–orbit": 0.0}}, "the_extra_electron's_orbital_in_the_relaxed_anion_in_ωB97M-V": {"percent_on": {"Hf 5d": 54, "Hf 6s": 16, "N 2p": 4, "beyond the free atoms' filled and partly filled shells": 18}, "rms_radius_Å": 2.4, "without_that_electron_it_is_a": "singlet"}, "notes": ["At the neutral's structure, HfH(NMe2)3⁻ isn't bound in these calculations, so no vertical affinity is given.", "In ωB97M-V the anion lies above the neutral and a free electron, so it's at best metastable."]}, "breaking": {"a_threshold_is": "The least energy that an electron has to bring, for two parts at rest in their lowest forms. An ion can appear later than that, since no barrier or rate of breaking is calculated, and attachment happens only at the molecule's resonances, which aren't calculated either. A negative threshold means that the step gives out energy. To break a bond into neutrals or an ion pair, an electron usually has to excite the molecule first, which can take several eV more than the energy given. Only the breaks that are listed were calculated, and another, such as one within a ligand or the loss of H2 or HX, may need less.", "breaks": [{"parts": [{"species": "Hf(NMe2)3", "name": "tris(dimethylamido)hafnium", "spins": {"Hf(NMe2)3": "doublet", "Hf(NMe2)3⁺": "singlet", "Hf(NMe2)3⁻": "singlet"}, "in_ωB97M-V_eV": {"adiabatic ionisation energy": 5.23, "adiabatic electron affinity": 0.11}}, {"species": "H", "name": "hydrogen atom", "spins": {"H": "doublet", "H⁺": "singlet", "H⁻": "singlet"}, "in_ωB97M-V_eV": {"adiabatic ionisation energy": 13.45, "adiabatic electron affinity": 0.76}}], "thresholds": [{"bond dissociation energy at 0 K": "HfH(NMe2)3 → Hf(NMe2)3 + H", "eV": {"ωB97M-V": 3.64, "PBE0-D3(BJ)": 3.41, "r²SCAN-D4": 3.44, "B2GP-PLYP-D3(BJ)": 3.51}, "agreement": "They agree on its sign, and span 0.23 eV (6% of ωB97M-V's).", "of_which_eV": {"zero-point": -0.17, "spin–orbit": 0.01}}, {"dissociative ionisation": "e⁻ + HfH(NMe2)3 → Hf(NMe2)3⁺ + H + 2 e⁻", "eV": {"ωB97M-V": 8.87, "PBE0-D3(BJ)": 8.65, "r²SCAN-D4": 8.68, "B2GP-PLYP-D3(BJ)": 8.68}, "agreement": "They agree on its sign, and span 0.22 eV (2% of ωB97M-V's).", "of_which_eV": {"zero-point": -0.1, "spin–orbit": -0.02}, "dissociation_energy_of_HfH(NMe2)3⁺_into_these_in_ωB97M-V_eV": 1.46}, {"dissociative ionisation": "e⁻ + HfH(NMe2)3 → Hf(NMe2)3 + H⁺ + 2 e⁻", "eV": {"ωB97M-V": 17.09, "PBE0-D3(BJ)": 17.05, "r²SCAN-D4": 17.04, "B2GP-PLYP-D3(BJ)": 17.08}, "agreement": "They agree on its sign, and span 0.05 eV (0% of ωB97M-V's).", "of_which_eV": {"zero-point": -0.17, "spin–orbit": 0.01}, "dissociation_energy_of_HfH(NMe2)3⁺_into_these_in_ωB97M-V_eV": 9.68}, {"dissociative attachment": "e⁻ + HfH(NMe2)3 → Hf(NMe2)3⁻ + H", "eV": {"ωB97M-V": 3.52, "PBE0-D3(BJ)": 3.31, "r²SCAN-D4": 3.35, "B2GP-PLYP-D3(BJ)": 3.3}, "agreement": "They agree on its sign, and span 0.22 eV (6% of ωB97M-V's).", "of_which_eV": {"zero-point": -0.27, "spin–orbit": 0.03}, "dissociation_energy_of_HfH(NMe2)3⁻_into_these_in_ωB97M-V_eV": 2.83}, {"dissociative attachment": "e⁻ + HfH(NMe2)3 → Hf(NMe2)3 + H⁻", "eV": {"ωB97M-V": 2.87, "PBE0-D3(BJ)": 2.82, "r²SCAN-D4": 2.76, "B2GP-PLYP-D3(BJ)": 3.0}, "agreement": "They agree on its sign, and span 0.24 eV (8% of ωB97M-V's).", "of_which_eV": {"zero-point": -0.17, "spin–orbit": 0.01}, "dissociation_energy_of_HfH(NMe2)3⁻_into_these_in_ωB97M-V_eV": 2.19}, {"ion pair": "e⁻ + HfH(NMe2)3 → Hf(NMe2)3⁺ + H⁻ + e⁻", "eV": {"ωB97M-V": 8.1, "PBE0-D3(BJ)": 8.06, "r²SCAN-D4": 8.01, "B2GP-PLYP-D3(BJ)": 8.17}, "agreement": "They agree on its sign, and span 0.16 eV (2% of ωB97M-V's).", "of_which_eV": {"zero-point": -0.1, "spin–orbit": -0.02}}]}, {"parts": [{"species": "HfH(NMe2)2", "name": "bis(dimethylamido)hydridohafnium", "spins": {"HfH(NMe2)2": "doublet", "HfH(NMe2)2⁺": "singlet", "HfH(NMe2)2⁻": "singlet"}, "in_ωB97M-V_eV": {"adiabatic ionisation energy": 5.71, "adiabatic electron affinity": 0.05}}, {"species": "NMe2", "name": "dimethylaminyl radical", "spins": {"NMe2": "doublet", "NMe2⁺": "singlet", "NMe2⁻": "singlet"}, "in_ωB97M-V_eV": {"adiabatic ionisation energy, to NMe2⁺ (rearranged)": 5.76, "adiabatic electron affinity": 0.47}, "notes": ["NMe2⁺ has 1 stretched or broken C–H bond (1.97 Å) and 1 new N–H contact at a bonding distance (1.02 Å).", "In the search's def2-SVP, the lowest form with the neutral's bonds is a triplet 3.2 eV higher, which may not be a minimum."]}], "thresholds": [{"bond dissociation energy at 0 K": "HfH(NMe2)3 → HfH(NMe2)2 + NMe2", "eV": {"ωB97M-V": 4.32, "PBE0-D3(BJ)": 4.12, "r²SCAN-D4": 4.03, "B2GP-PLYP-D3(BJ)": 4.39}, "agreement": "They agree on its sign, and span 0.36 eV (8% of ωB97M-V's).", "of_which_eV": {"zero-point": -0.14, "spin–orbit": 0.04}}, {"dissociative ionisation": "e⁻ + HfH(NMe2)3 → HfH(NMe2)2⁺ + NMe2 + 2 e⁻", "eV": {"ωB97M-V": 10.04, "PBE0-D3(BJ)": 9.84, "r²SCAN-D4": 9.82, "B2GP-PLYP-D3(BJ)": 10.05}, "agreement": "They agree on its sign, and span 0.23 eV (2% of ωB97M-V's).", "of_which_eV": {"zero-point": -0.08, "spin–orbit": 0.03}, "dissociation_energy_of_HfH(NMe2)3⁺_into_these_in_ωB97M-V_eV": 2.63}, {"dissociative ionisation": "e⁻ + HfH(NMe2)3 → HfH(NMe2)2 + NMe2⁺ (rearranged) + 2 e⁻", "eV": {"ωB97M-V": 10.08, "PBE0-D3(BJ)": 10.0, "r²SCAN-D4": 10.02, "B2GP-PLYP-D3(BJ)": 10.12}, "agreement": "They agree on its sign, and span 0.12 eV (1% of ωB97M-V's).", "of_which_eV": {"zero-point": 0.01, "spin–orbit": 0.04}, "dissociation_energy_of_HfH(NMe2)3⁺_into_these_in_ωB97M-V_eV": 2.67}, {"dissociative attachment": "e⁻ + HfH(NMe2)3 → HfH(NMe2)2⁻ + NMe2", "eV": {"ωB97M-V": 4.28, "PBE0-D3(BJ)": 4.13, "r²SCAN-D4": 4.02, "B2GP-PLYP-D3(BJ)": 4.31}, "agreement": "They agree on its sign, and span 0.29 eV (7% of ωB97M-V's).", "of_which_eV": {"zero-point": -0.21, "spin–orbit": 0.04}, "dissociation_energy_of_HfH(NMe2)3⁻_into_these_in_ωB97M-V_eV": 3.59}, {"dissociative attachment": "e⁻ + HfH(NMe2)3 → HfH(NMe2)2 + NMe2⁻", "eV": {"ωB97M-V": 3.86, "PBE0-D3(BJ)": 3.72, "r²SCAN-D4": 3.63, "B2GP-PLYP-D3(BJ)": 3.93}, "agreement": "They agree on its sign, and span 0.30 eV (8% of ωB97M-V's).", "of_which_eV": {"zero-point": -0.22, "spin–orbit": 0.04}, "dissociation_energy_of_HfH(NMe2)3⁻_into_these_in_ωB97M-V_eV": 3.17}, {"ion pair": "e⁻ + HfH(NMe2)3 → HfH(NMe2)2⁺ + NMe2⁻ + e⁻", "eV": {"ωB97M-V": 9.57, "PBE0-D3(BJ)": 9.44, "r²SCAN-D4": 9.42, "B2GP-PLYP-D3(BJ)": 9.59}, "agreement": "They agree on its sign, and span 0.17 eV (2% of ωB97M-V's).", "of_which_eV": {"zero-point": -0.15, "spin–orbit": 0.03}}]}], "notes": ["In ωB97M-V the lowest dissociative ionisation here is e⁻ + HfH(NMe2)3 → Hf(NMe2)3⁺ + H + 2 e⁻, at 8.87 eV. It's the lowest in the other methods too.", "In ωB97M-V the lowest dissociative attachment here is e⁻ + HfH(NMe2)3 → Hf(NMe2)3 + H⁻, at 2.87 eV. It's the lowest in the other methods too."]}, "structures": [{"species": "HfH(NMe2)3", "spin": "singlet", "in_ωB97X-D3(BJ)": {"parts": [{"part": "Hf", "count": 1, "Hirshfeld_charge_e": 0.61}, {"part": "H", "count": 1, "distances_Å": {"Hf–H": 1.896}, "Hirshfeld_charge_e": -0.22}, {"part": "NMe2", "count": 3, "distances_Å": {"Hf–N": 2.027}, "Hirshfeld_charge_e": -0.13}], "angles_degrees": {"H–Hf–N": [108], "N–Hf–N": [111]}, "zero_point_energy_eV": 6.851, "atoms_Å": "Hf 0.000 0.000 0.000; H -0.232 1.879 0.110; C -0.234 -0.039 -2.881; N 0.708 -0.437 -1.849; C 1.912 -1.045 -2.364; H 0.198 0.702 -3.580; H -0.591 -0.902 -3.477; H -1.127 0.437 -2.430; H 2.466 -0.360 -3.036; H 2.583 -1.323 -1.537; H 1.693 -1.965 -2.941; C 2.619 0.075 1.222; N 1.326 -0.551 1.432; C 1.278 -1.413 2.590; H 3.421 -0.669 1.048; H 2.922 0.709 2.076; H 2.592 0.736 0.333; H 0.275 -1.856 2.695; H 1.506 -0.862 3.523; H 2.005 -2.245 2.513; C -2.675 -1.721 -0.471; N -1.804 -0.872 0.309; C -2.321 -0.562 1.630; H -3.667 -1.255 -0.632; H -2.846 -2.698 0.022; H -2.230 -1.919 -1.459; H -1.622 0.104 2.175; H -3.291 -0.031 1.587; H -2.456 -1.469 2.252"}}, {"species": "HfH(NMe2)3⁺", "spin": "doublet", "⟨S²⟩_in_ωB97M-V": 0.76, "starts_relaxed": {"by the learned potential": 32, "by DFT": 2}, "in_ωB97X-D3(BJ)": {"parts": [{"part": "Hf", "count": 1, "Hirshfeld_charge_e": 0.74, "Hirshfeld_spin": -0.02}, {"part": "H", "count": 1, "distances_Å": {"Hf–H": 1.869}, "Hirshfeld_charge_e": -0.19, "Hirshfeld_spin": 0.0}, {"part": "NMe2", "count": 1, "distances_Å": {"Hf–N": 1.992}, "Hirshfeld_charge_e": 0.03, "Hirshfeld_spin": 0.12}, {"part": "NMe2", "count": 1, "distances_Å": {"Hf–N": 2.205}, "Hirshfeld_charge_e": 0.41, "Hirshfeld_spin": 0.89}, {"part": "NMe2", "count": 1, "distances_Å": {"Hf–N": 1.983}, "Hirshfeld_charge_e": 0.0, "Hirshfeld_spin": 0.02}], "angles_degrees": {"H–Hf–N": [105, 115, 117], "N–Hf–N": [95, 104, 116]}, "zero_point_energy_eV": 6.833, "atoms_Å": "Hf 0.000 0.000 0.000; H 0.593 1.755 -0.246; C 0.204 -0.353 -2.827; N 0.072 -1.160 -1.618; C 0.048 -2.593 -1.852; H 1.142 -0.573 -3.365; H -0.642 -0.516 -3.516; H 0.229 0.727 -2.574; H -0.795 -2.873 -2.507; H 0.981 -2.931 -2.335; H -0.058 -3.136 -0.901; C -2.846 1.250 -0.588; N -2.200 0.137 0.062; C -3.072 -0.854 0.636; H -3.484 0.885 -1.412; H -2.104 1.960 -0.982; H -3.503 1.777 0.128; H -3.690 -0.390 1.427; H -3.764 -1.242 -0.134; H -2.494 -1.680 1.071; C 0.435 -2.230 2.224; N 0.468 -0.868 1.721; C 0.995 0.115 2.666; H -0.196 -2.305 3.127; H 1.446 -2.585 2.486; H 0.026 -2.912 1.462; H 2.040 -0.104 2.944; H 0.386 0.162 3.585; H 0.991 1.129 2.214"}}, {"species": "HfH(NMe2)3⁻", "spin": "doublet", "⟨S²⟩_in_ωB97M-V": 0.75, "starts_relaxed": {"by the learned potential": 32, "by DFT": 3}, "in_ωB97X-D3(BJ)": {"parts": [{"part": "Hf", "count": 1, "Hirshfeld_charge_e": 0.34, "Hirshfeld_spin": 0.75}, {"part": "H", "count": 1, "distances_Å": {"Hf–H": 1.943}, "Hirshfeld_charge_e": -0.26, "Hirshfeld_spin": 0.03}, {"part": "NMe2", "count": 1, "distances_Å": {"Hf–N": 2.101}, "Hirshfeld_charge_e": -0.41, "Hirshfeld_spin": 0.16}, {"part": "NMe2", "count": 2, "distances_Å": {"Hf–N": 2.096}, "Hirshfeld_charge_e": -0.33, "Hirshfeld_spin": 0.04}], "angles_degrees": {"H–Hf–N": [98, 148], "N–Hf–N": [98, 99, 117]}, "zero_point_energy_eV": 6.742, "atoms_Å": "Hf 0.000 0.000 0.000; H -0.708 1.312 1.245; C 0.804 0.265 -3.194; N 0.664 -0.434 -1.945; C 1.109 -1.807 -2.057; H 1.861 0.286 -3.551; H 0.205 -0.204 -4.010; H 0.465 1.304 -3.078; H 2.181 -1.889 -2.346; H 0.996 -2.337 -1.093; H 0.530 -2.385 -2.813; C 3.105 -0.530 0.502; N 1.768 -0.454 1.030; C 1.711 -0.797 2.429; H 3.536 -1.555 0.585; H 3.808 0.151 1.032; H 3.110 -0.248 -0.563; H 0.679 -0.710 2.811; H 2.338 -0.125 3.057; H 2.054 -1.838 2.630; C -2.197 -2.117 -0.941; N -1.558 -1.396 0.128; C -2.051 -1.790 1.425; H -3.300 -1.971 -0.948; H -2.025 -3.217 -0.875; H -1.812 -1.774 -1.915; H -1.567 -1.199 2.222; H -3.146 -1.621 1.530; H -1.868 -2.866 1.646"}}], "notes_on_the_results": {"doubts": ["HfH(NMe2)3⁻ holds its electron so weakly that more diffuse functions might bind it markedly more."]}, "run_times": ["ωB97X-D3(BJ) relaxations of a neutral species, with its vibrations, and its single points in four functionals and with spin–orbit coupling, and its ions at that structure, its Hartree–Fock orbitals and its dipole in small fields, in PySCF, 2 runs (28 to 29 atoms): 1,832 to 3,734 s each on 16 vCPUs (AMD EPYC).", "search over the ions' shapes, conformers and spins, with the learned potential OrbMol-v2, 4 runs (9 to 29 atoms): 78 to 483 s each on 4 vCPUs (AMD EPYC).", "ωB97X-D3(BJ) relaxations of a cation, with its vibrations, and its single points in four functionals and with spin–orbit coupling, in PySCF, 2 runs (28 to 29 atoms): 1,725 to 2,354 s each on 16 vCPUs (AMD EPYC).", "ωB97X-D3(BJ) relaxations of an anion, with its vibrations, and its single points in four functionals and with spin–orbit coupling, in PySCF, 2 runs (28 to 29 atoms): 2,701 to 2,866 s each on 16 vCPUs (AMD EPYC, Intel Xeon).", "ωB97X-D3(BJ) relaxations of a neutral species, with its vibrations, and its single points in four functionals and with spin–orbit coupling, and its ions at that structure, its Hartree–Fock orbitals and its dipole in small fields, in PySCF, 2 runs (1 to 9 atoms): 6 to 333 s each on 4 vCPUs (AMD EPYC).", "ωB97X-D3(BJ) relaxations of a cation, with its vibrations, and its single points in four functionals and with spin–orbit coupling, in PySCF, 2 runs (1 to 9 atoms): 4 to 185 s each on 4 vCPUs (AMD EPYC, Intel Xeon).", "ωB97X-D3(BJ) relaxations of an anion, with its vibrations, and its single points in four functionals and with spin–orbit coupling, in PySCF, 2 runs (1 to 9 atoms): 4 to 236 s each on 4 vCPUs (AMD EPYC).", "ωB97X-D3(BJ) relaxations of a neutral species, with its vibrations, and its single points in four functionals and with spin–orbit coupling, and its ions at that structure, its Hartree–Fock orbitals and its dipole in small fields, in PySCF (20 atoms): 1,708 s on 8 vCPUs (AMD EPYC).", "ωB97X-D3(BJ) relaxations of a cation, with its vibrations, and its single points in four functionals and with spin–orbit coupling, in PySCF (20 atoms): 989 s on 8 vCPUs (AMD EPYC).", "ωB97X-D3(BJ) relaxations of an anion, with its vibrations, and its single points in four functionals and with spin–orbit coupling, in PySCF (20 atoms): 3,022 s on 8 vCPUs (AMD EPYC)."]}